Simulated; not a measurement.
{"formula": "Ra2LuSbO6", "space_group": "Fm-3m", "property": "spin–orbit splittings at the band edges", "method": {"name": "r²SCAN with spin–orbit coupling", "program": "dft", "known_error": "In our tests on 11 semiconductors with no atom heavier than tellurium, r²SCAN's split-off energies were typically 5% under the measured ones (in Carrier and Wei, arXiv:cond-mat/0403409), while its gaps are usually too narrow, and its spin splittings have had only one test against measurement (Sakano et al., arXiv:1205.3005)."}, "notes": ["The bands, and so the gap, were made self-consistent with spin–orbit coupling, with no atom moved.", "The crystal has an inversion, which with time reversal keeps every level twofold, so no band's spins are split.", "r²SCAN puts lutetium's filled 4f level too high, so it may form the valence top here or mix into it, where a real crystal's doesn't.", "Coordinates of k are in the reciprocal axes of the conventional cell.", "The remaining notes are on the crystal's structure and ground state.", "Nearly all the compounds of Ra from which the hull is built are copies of like elements' compounds, so a missing competing phase is likelier than usual.", "The gap in r²SCAN is typically 20 to 30% too narrow, by our tests."], "structure": {"cell": {"a": 8.456}, "sites": [["Ra", "8c", 0.25, 0.25, 0.25], ["Lu", "4a", 0, 0, 0], ["Sb", "4b", 0.5, 0.5, 0.5], ["O", "24e", 0.2622, 0, 0]], "relaxed_in": "r²SCAN", "starting_structure": "a guess, made by putting other elements into another crystal's structure, with its cell estimated from like compounds, by learned potentials and a fit to DFT's volumes"}, "values": {"r²SCAN_gap_without_the_coupling_eV": 4.0, "r²SCAN_gap_with_the_coupling_eV": 3.98, "valence_top_at": "near k = (0.14, 0.14, 0.14)", "conduction_bottom_at": "Γ", "valence_spin_splitting_meV": 0, "valence_spin_splitting_coefficient_α_eV_Å": 0, "conduction_spin_splitting_meV": 0, "conduction_spin_splitting_coefficient_α_eV_Å": 0}, "ground_state": {"method": "r²SCAN", "program": "dft", "energy_above_hull_meV_per_atom": 0, "magnetic_order": "none"}, "notes_on_the_results": {"notes": ["Without the coupling, the valence edge at Γ is a threefold level. With it, the second pair of levels there lies under 1 meV lower than the first, and the third 6.6 meV lower. The closest fit to one threefold level has a split-off energy of 6.6 meV. That doesn't count as a value, since without the coupling another level lies only 152 meV beyond it, and may be among those pairs.", "Without the coupling, the conduction edge isn't a threefold level that lies clear of the other bands, so it gets no split-off energy."]}, "run_times": {"this_property": ["r²SCAN+SOC single point with band energies (10 atoms, 4×4×4 k-mesh, with a search for the band edges over many further k-points): 59 s on 16 vCPUs (Intel Xeon)."]}}